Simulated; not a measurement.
{"material": "monolayer WSSe (Se side down) on NiSi₂(111)", "family": "contacts to monolayer semiconductors", "design": {"channel": "Se-down-WSSe", "contact": "NiSi2", "face": null}, "system": "monolayer WSSe (Se side down) on NiSi₂(111)", "channel": "WSSe (Se side down)", "contact": "NiSi₂", "contact_structure": "fluorite", "contact_face": "(111)", "method": "One unstrained sheet on a slab of the contact, relaxed in r²SCAN+rVV10 by our DFT code, with 0.1 eV of Gaussian smearing, from a structure that the learned potential PET-MAD had chosen and relaxed. The free sheet's HSE06 band edges, with spin–orbit shifts from r²SCAN in VASP, are placed by the electrostatic potential at the sheet's innermost atoms. The values are the cells' weighted mean.", "check_against_measurements": {"summary": "Against published spectra of 18 monolayers on clean conductors (such as those of Bruix et al.), hole barriers were 0.20 eV off (root mean square, and 0.64 at worst), and the change from one channel to another 0.13 eV off, while three monolayer transistors' electron barriers (Xing et al. and Liu et al.) were 0.16 to 0.63 eV under the calculated ones. The change from one contact to another is much less sure: in those spectra it was 0.23 eV off, no better than predicting no change (0.20), and in devices, mostly of thicker flakes that were calculated as one sheet, it was 0.34 eV off against 0.42, a gain that rests on one laboratory's series, with only 5 of 14 large calculated changes measured at half their size or more. One more measured contact gave no result, as its relaxation didn't settle. A later comparison, with one spectrum each of MoSSe, WSSe, PtTe₂, phosphorene, arsenene and PbI₂ (such as that of Sakano et al.), was worse: their hole barriers were 0.38 eV off (0.73 for phosphorene), and a change of channel 0.41 eV, against 0.73 for predicting none. Beyond those, only the dichalcogenides of Mo and W, PtSe₂, InSe and GaSe were compared. The other properties, the metallic compounds and most of the other contacts weren't.", "properties": {"electron barrier": {"bar": "missed, with an error of 0.23 eV in a change of contact in spectra, against 0.20 for predicting no change, though it met the bar in devices and, over all the spectra, for a change of channel", "least_change_taken_as_resolved": "0.45 eV"}, "hole barrier": {"bar": "missed, with an error of 0.23 eV in a change of contact in spectra, against 0.20 for predicting no change, though it met the bar in devices and, over all the spectra, for a change of channel", "least_change_taken_as_resolved": "0.45 eV"}}, "failed": {"a barrier's change between two contacts, against spectra": "an error in a change of 0.23 eV, against a bar of 0.40 and 0.20 for predicting no change, though it beat that against devices"}}, "limits": "This is an ideal, clean and static contact to an undoped sheet, unlike a metal that is evaporated straight onto one. The free sheet's edges are moved rigidly, which leaves out the contact's screening of the gap and the mixing of their states. Barriers read from transistors can be far lower. Only pure Fe, Co and Ni have spin, and no charge density wave is looked for, though a contact's free top layer can relax into one. The sheet can shift one thin slab's work function by up to about 0.3 eV.", "notes": ["its edges are moved with the potential at its middle, so once carriers enter a band that lies on one side, the barriers can be off by about 0.3 eV"], "definitions": "The electron barrier is the sheet's conduction edge less the Fermi level, and the hole barrier the Fermi level less its valence edge. The spacing is between the two facing planes of atoms. The work of separation parts the two without letting either relax.", "free_sheet": {"structure": "Janus 2H", "lattice_A": [3.233, 3.233], "ionisation_energy_eV": 5.216, "electron_affinity_eV": 3.286}, "values": {"electron_barrier_eV": 1.066, "hole_barrier_eV": 0.864, "work_function_of_slab_underside_eV": 4.548, "vacuum_level_change_on_adding_sheet_eV": 0.528, "rigid_work_of_separation_J_per_m2": 0.366, "spacing_between_outer_planes_A": 3.251}, "cells": [{"contact_thickness": "9 planes", "contact_strains": [-0.0179, -0.0179], "area_A2": 36.21, "weight": 0.5, "values": {"electron_barrier_eV": 1.059, "hole_barrier_eV": 0.871, "work_function_of_slab_underside_eV": 4.533, "vacuum_level_change_on_adding_sheet_eV": 0.536, "rigid_work_of_separation_J_per_m2": 0.368, "spacing_between_outer_planes_A": 3.245}, "largest_force_eV_per_A": 0.023, "structure_from_learned_potential": {"cell_A": [[6.466, 0.0, 0.0], [-3.233, 5.6, 0.0], [0.0, 0.0, 28.237]], "symbols": ["W", "S", "Se", "W", "S", "Se", "W", "S", "Se", "W", "S", "Se", "Si", "Si", "Si", "Ni", "Ni", "Ni", "Si", "Si", "Si", "Si", "Si", "Si", "Ni", "Ni", "Ni", "Si", "Si", "Si", "Si", "Si", "Si", "Ni", "Ni", "Ni", "Si", "Si", "Si"], "positions_A": [[-0.236, 0.716, 19.706], [-0.235, 2.583, 21.237], [-0.23, 2.584, 18.009], [-1.851, 3.515, 19.702], [-1.852, 5.381, 21.236], [-1.855, 5.382, 18.013], [2.997, 0.717, 19.704], [2.997, 2.584, 21.237], [3.0, 2.579, 18.007], [1.38, 3.516, 19.702], [1.379, 5.382, 21.236], [1.381, 5.384, 18.008], [0.004, -0.003, 14.813], [3.242, 1.864, 14.796], [0.01, 3.734, 14.811], [2.162, 3.729, 14.017], [-1.068, 5.598, 14.021], [-1.074, 1.861, 14.019], [1.08, 1.863, 13.275], [-2.148, 3.733, 13.275], [1.085, 5.595, 13.268], [2.155, 3.733, 11.713], [2.155, 0.0, 11.713], [-1.078, 1.867, 11.713], [1.078, 1.867, 10.911], [-2.155, 3.733, 10.911], [1.078, 5.6, 10.911], [0.0, 0.0, 10.097], [3.233, 1.867, 10.097], [0.0, 3.733, 10.097], [1.078, 1.867, 8.544], [4.311, 3.733, 8.544], [4.311, 0.0, 8.544], [0.0, 0.0, 7.784], [3.233, 1.867, 7.784], [0.0, 3.733, 7.784], [2.155, 3.733, 7.0], [2.155, 0.0, 7.0], [-1.078, 1.867, 7.0]]}, "structure_after_dft": {"cell_A": [[6.466, 0.0, 0.0], [-3.233, 5.6, 0.0], [0.0, 0.0, 28.237]], "symbols": ["W", "S", "Se", "W", "S", "Se", "W", "S", "Se", "W", "S", "Se", "Si", "Si", "Si", "Ni", "Ni", "Ni", "Si", "Si", "Si", "Si", "Si", "Si", "Ni", "Ni", "Ni", "Si", "Si", "Si", "Si", "Si", "Si", "Ni", "Ni", "Ni", "Si", "Si", "Si"], "positions_A": [[-0.228, 0.71, 19.693], [-0.226, 2.579, 21.222], [-0.224, 2.577, 17.992], [-1.841, 3.512, 19.693], [-1.844, 5.378, 21.223], [-1.846, 5.378, 17.993], [3.004, 0.713, 19.692], [3.005, 2.581, 21.22], [3.006, 2.58, 17.993], [1.388, 3.515, 19.689], [1.387, 5.38, 21.221], [1.386, 5.382, 17.984], [-0.005, 0.001, 14.75], [3.233, 1.867, 14.741], [0.002, 3.736, 14.746], [2.154, 3.733, 13.996], [-1.076, 5.603, 13.998], [-1.08, 1.868, 13.997], [1.075, 1.866, 13.266], [-2.156, 3.737, 13.267], [1.079, 5.6, 13.259], [2.155, 3.733, 11.72], [2.155, 0.0, 11.72], [-1.078, 1.867, 11.72], [1.078, 1.867, 10.901], [-2.155, 3.733, 10.901], [1.078, 5.6, 10.901], [0.0, 0.0, 10.092], [3.233, 1.867, 10.092], [0.0, 3.733, 10.092], [1.078, 1.867, 8.548], [4.311, 3.733, 8.548], [4.311, 0.0, 8.548], [0.0, 0.0, 7.809], [3.233, 1.867, 7.809], [0.0, 3.733, 7.809], [2.155, 3.733, 7.078], [2.155, 0.0, 7.078], [-1.078, 1.867, 7.078]]}}, {"contact_thickness": "12 planes", "contact_strains": [-0.0179, -0.0179], "area_A2": 36.21, "weight": 0.5, "values": {"electron_barrier_eV": 1.074, "hole_barrier_eV": 0.856, "work_function_of_slab_underside_eV": 4.564, "vacuum_level_change_on_adding_sheet_eV": 0.521, "rigid_work_of_separation_J_per_m2": 0.364, "spacing_between_outer_planes_A": 3.258}, "largest_force_eV_per_A": 0.01, "structure_from_learned_potential": {"cell_A": [[6.466, 0.0, 0.0], [-3.233, 5.6, 0.0], [0.0, 0.0, 31.389]], "symbols": ["W", "S", "Se", "W", "S", "Se", "W", "S", "Se", "W", "S", "Se", "Si", "Si", "Si", "Ni", "Ni", "Ni", "Si", "Si", "Si", "Si", "Si", "Si", "Ni", "Ni", "Ni", "Si", "Si", "Si", "Si", "Si", "Si", "Ni", "Ni", "Ni", "Si", "Si", "Si", "Si", "Si", "Si", "Ni", "Ni", "Ni", "Si", "Si", "Si"], "positions_A": [[-0.238, 0.716, 22.857], [-0.237, 2.583, 24.389], [-0.231, 2.584, 21.161], [-1.853, 3.515, 22.853], [-1.853, 5.381, 24.388], [-1.856, 5.382, 21.165], [2.996, 0.717, 22.855], [2.996, 2.584, 24.388], [2.999, 2.58, 21.158], [1.379, 3.517, 22.854], [1.378, 5.382, 24.388], [1.38, 5.384, 21.159], [0.004, -0.004, 17.959], [3.242, 1.864, 17.942], [0.009, 3.734, 17.957], [2.161, 3.728, 17.158], [-1.069, 5.597, 17.162], [-1.074, 1.861, 17.16], [1.079, 1.862, 16.419], [-2.149, 3.733, 16.419], [1.084, 5.594, 16.412], [2.155, 3.733, 14.864], [2.155, 0.0, 14.864], [-1.078, 1.867, 14.864], [1.078, 1.867, 14.042], [-2.155, 3.733, 14.042], [1.078, 5.6, 14.042], [0.0, 0.0, 13.251], [3.233, 1.867, 13.251], [0.0, 3.733, 13.251], [1.078, 1.867, 11.713], [4.311, 3.733, 11.713], [4.311, 0.0, 11.713], [0.0, 0.0, 10.926], [3.233, 1.867, 10.926], [0.0, 3.733, 10.926], [2.155, 3.733, 10.094], [2.155, 0.0, 10.094], [-1.078, 1.867, 10.094], [6.466, 0.0, 8.547], [3.233, 1.867, 8.547], [0.0, 3.733, 8.547], [2.155, 3.733, 7.79], [2.155, 0.0, 7.79], [-1.078, 1.867, 7.79], [1.078, 1.867, 7.0], [4.311, 3.733, 7.0], [4.311, 0.0, 7.0]]}, "structure_after_dft": {"cell_A": [[6.466, 0.0, 0.0], [-3.233, 5.6, 0.0], [0.0, 0.0, 31.389]], "symbols": ["W", "S", "Se", "W", "S", "Se", "W", "S", "Se", "W", "S", "Se", "Si", "Si", "Si", "Ni", "Ni", "Ni", "Si", "Si", "Si", "Si", "Si", "Si", "Ni", "Ni", "Ni", "Si", "Si", "Si", "Si", "Si", "Si", "Ni", "Ni", "Ni", "Si", "Si", "Si", "Si", "Si", "Si", "Ni", "Ni", "Ni", "Si", "Si", "Si"], "positions_A": [[-0.228, 0.708, 22.845], [-0.225, 2.577, 24.374], [-0.224, 2.574, 21.144], [-1.841, 3.51, 22.845], [-1.844, 5.376, 24.375], [-1.845, 5.376, 21.146], [3.004, 0.712, 22.844], [3.005, 2.579, 24.372], [3.007, 2.578, 21.145], [1.388, 3.513, 22.842], [1.387, 5.378, 24.373], [1.386, 5.38, 21.136], [-0.007, 0.001, 17.891], [3.232, 1.866, 17.88], [0.001, 3.736, 17.885], [2.152, 3.732, 17.14], [-1.078, 5.602, 17.142], [-1.082, 1.868, 17.141], [1.073, 1.866, 16.416], [-2.158, 3.737, 16.418], [1.078, 5.599, 16.41], [2.155, 3.733, 14.869], [2.155, 0.0, 14.869], [-1.078, 1.867, 14.869], [1.078, 1.867, 14.043], [-2.155, 3.733, 14.043], [1.078, 5.6, 14.043], [0.0, 0.0, 13.234], [3.233, 1.867, 13.234], [0.0, 3.733, 13.234], [1.078, 1.867, 11.724], [4.311, 3.733, 11.724], [4.311, 0.0, 11.724], [0.0, 0.0, 10.911], [3.233, 1.867, 10.911], [0.0, 3.733, 10.911], [2.155, 3.733, 10.092], [2.155, 0.0, 10.092], [-1.078, 1.867, 10.092], [6.466, 0.0, 8.546], [3.233, 1.867, 8.546], [0.0, 3.733, 8.546], [2.155, 3.733, 7.816], [2.155, 0.0, 7.816], [-1.078, 1.867, 7.816], [1.078, 1.867, 7.084], [4.311, 3.733, 7.084], [4.311, 0.0, 7.084]]}}], "notes_on_the_results": {"notes": ["the sheet is polar, so its ionisation energy and affinity are those of the side that faces the contact; on the free sheet's far side the vacuum level differs from that side's by +0.71 eV, in r²SCAN"]}, "run_times": ["starting structure from the learned potential PET-MAD, 2 runs (39 to 48 atoms): 21 to 27 s each on 16 vCPUs (AMD EPYC).", "r²SCAN+rVV10 relaxation in our DFT code, 2 runs (39 to 48 atoms): 106 to 143 s each on 16 vCPUs (AMD EPYC).", "r²SCAN+rVV10 single point in our DFT code, 2 runs (39 to 48 atoms): 73 to 111 s each on 16 vCPUs (AMD EPYC).", "r²SCAN+rVV10 single points on the whole and its two parts in our DFT code, 2 runs (39 to 48 atoms): 62 to 75 s each on 16 vCPUs (AMD EPYC)."]}